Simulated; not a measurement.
{"material": "FeAl on AlSb(110)", "family": "semiconductors under one contact", "design": {"semiconductor": "AlSb", "face": "(110)", "contact": "FeAl"}, "method": "Our DFT code. The contact is strained by up to 7% to fit the semiconductor's face, in up to eight orientations. For each, the learned potential PET-MAD searches where the two crystals end and how their outer atoms lie. Cells are ranked by its interface energy plus its energy for straining 1 nm of the contact. The lowest four, of those within 0.4 J/m² of the lowest, are relaxed in r²SCAN with PAW at 480 eV. Each alternates semiconductor and contact, with no vacuum and two interfaces, which are searched separately. Unless the face is polar, its barrier is the mean of the two. The electrostatic potential in the semiconductor's middle places the bulk's HSE06 band edges against r²SCAN's Fermi level, and the result is the mean over the cells. A cell's k-mesh is shifted to leave out the zone's centre and its other high-symmetry points, so that r²SCAN's narrow gap holds the Fermi level back less. VASP supplied the edges' small steps from the k-mesh to the true extrema, and the valence edge's rise by spin–orbit coupling.", "check_against_measurements": {"summary": "The calculated electron barriers were compared with 84 published values, for cleanly laid metals and a few silicides on 16 semiconductors, and their difference between two semiconductors under one contact was 0.42 eV off (root mean square), or 0.38 eV without two partly finished cases. Diamond, SiC, GaN and ZnO were then set aside, as their barriers had been 0.6 to 1.2 eV off in separate checks of changing the contact, and on the other eleven it was 0.30 eV off, against 0.58 eV for predicting none, with barriers that were 0.16 eV too low on average, and nearly 0.4 eV on ZnS, ZnTe and CdTe. The difference between two contacts on one III–V crystal was worse than predicting none, and so was that between two nitrides or other such compounds on Si or Ge. On Ge, counting a later comparison, six of the seven contacts that were calculated under 0.35 eV measure 0.49 to 0.60. The ordered alloys, InAs, GaSb, AlSb, AlP, BP, BAs, BeTe, CdSe, the polar faces of CdS, compound contacts on any of these but Si and Ge, hole barriers, interface energies and the effect of changing the face are unchecked.", "properties": {"electron barrier": {"bar": "missed, with an error in a change of 0.42 eV, against a bar of 0.40 and 1.50 for predicting no change, once two partly finished cases are counted", "least_change_taken_as_resolved": "0.45 eV"}}, "failed": {"a barrier's change between two contacts on one III–V crystal": "an error in a change of 0.22 eV, against a bar of 0.40 and 0.17 for predicting no change", "a barrier's change between two nitrides or other such compounds on Si or Ge": "an error in a change of 0.36 eV, against a bar of 0.40 and 0.26 for predicting no change"}}, "no_result": "3 of its 4 cells gave no result, as their electrons didn't reach self-consistency, their distances or energies were impossible, or their runs were lost.", "run_times": ["structure search with the learned potential PET-MAD, 6 runs (97 to 234 atoms): 462 to 1,864 s each on 16 vCPUs (AMD EPYC, Intel Xeon).", "a step, with no result, 2 runs: 4,895 to 7,849 s each on 60 vCPUs (Intel Xeon).", "r²SCAN relaxation in our DFT code (107 atoms): 2,893 s on 16 vCPUs (AMD EPYC).", "r²SCAN single point in our DFT code (107 atoms): 2,567 s on 16 vCPUs (AMD EPYC).", "r²SCAN relaxation in our DFT code, with no result: 8,859 s on 16 vCPUs (Intel Xeon)."]}